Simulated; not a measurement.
{"formula": "WCo3", "space_group": "P6_3/mmc", "property": "magnetic ground state among collinear orders", "method": {"name": "r²SCAN", "program": "dft", "known_error": "On metals of V to Ni other than oxides and halides in our tests, it told rightly whether a magnet has a net moment or is an antiferromagnet in 82 of 96, made strong magnets' net moments 14% too large on average, and gave moments to 13 of 22 that have no magnetic order."}, "notes": ["The moments are spins alone, and a site's is that within a sphere whose radius is about 0.4 of its atom's shortest bond.", "The values with spin–orbit coupling rest on a further run, with no atom moved and the spins started along c. All the others leave it out.", "r²SCAN puts the magnetic metals Cr, Fe and Co too low in energy beside many of their compounds, so one that has been made can seem unstable, most of all where that element is among its competing phases.", "r²SCAN can give a metal moments that are too large, or that the real one lacks, and can choose the wrong order."], "caution": "Some of these results are doubtful; see the notes after them.", "values": {"magnetic_order": "antiferromagnetic", "kind_of_order_is_decided_in_this_method": true, "net_moment_μB_per_formula_unit": 0.0, "site_moments_μB": {"W": [0.06, -0.06], "Co": [1.12, -1.12]}, "with_spin_orbit": {"sizes_of_spin_moments_μB": {"Co": 1.12}}, "without_it_on_the_same_k_points": {"sizes_of_spin_moments_μB": {"Co": 1.12}}, "list_of_orders": [{"order": "the ground state's order (spins opposed in none of the Co–Co pairs at 2.47 Å, none at 2.50 Å and 2/3 at 2.58 Å)", "energy_meV_per_magnetic_atom": -20}, {"order": "parallel spins (0.8 μB on Co)", "energy_meV_per_magnetic_atom": 0}, {"order": "spins opposed in 2/3 of the Co–Co pairs at 2.47 Å, 1/3 at 2.50 Å and none at 2.58 Å (0.9 μB on Co)", "energy_meV_per_magnetic_atom": 7.2}, {"order": "spins opposed in 2/3 of the Co–Co pairs at 2.47 Å, 1/3 at 2.50 Å and 2/3 at 2.58 Å (0.9 μB on Co)", "energy_meV_per_magnetic_atom": 16.1}]}, "structure": {"cell": {"a": 5.071, "c": 4.131}, "sites": [["W", "2c", "1/3", "2/3", 0.25], ["Co", "6h", 0.8373, 0.6746, 0.25]], "relaxed_in": "r²SCAN", "starting_structure": "a measured one from the Crystallography Open Database"}, "ground_state": {"method": "r²SCAN", "program": "dft", "energy_above_hull_meV_per_atom": 88}, "notes_on_the_results": {"notes": ["By their coarse meshes of k-points, the list's energies can be several meV off.", "Learned potentials relaxed some other structures of this formula and put them higher, and DFT didn't calculate them, so one may still be lower.", "Spins are parallel out to 2.51 Å, and opposed in 2/3 of the Co–Co pairs at 2.60 Å and in none at 3.53 Å.", "This is the lowest state found from 14 collinear starts. The list's distances and energies, per Co, are from rougher runs with fewer k-points, on the structure relaxed from parallel spins. With the two compared states relaxed and with the full k-points, this state lies 24 meV per Co below parallel spins. The list leaves out further states, from +37 up.", "By our own fit to the orders' energies, the couplings compete. So a non-collinear order, which this search leaves out, may be lower.", "In its magnetic order, a distortion strains the crystal by up to 0.6% and shifts atoms by up to 0.01 Å, which is averaged out in the structure that is given."]}}